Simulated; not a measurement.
{"formula": "KGdCoO3", "space_group": "Cmcm", "property": "band gap", "method": {"name": "HSE06, without phonons or spin–orbit coupling", "program": "dft", "known_error": "In our tests on 44 magnetic insulators of 3d metals, HSE06 missed the measured gap, mostly an edge of absorption, by 0.7 eV on average, and was usually too wide."}, "notes": ["HSE06 with spin–orbit coupling isn't set up here for magnets.", "Coordinates of k are in the reciprocal axes of the conventional cell.", "The remaining notes are on the crystal's structure and ground state.", "r²SCAN+U can choose the wrong magnetic order, or give one to a crystal that really has none."], "caution": "The crystal's structure or ground state is in some doubt; see the notes after the results.", "structure": {"cell": {"a": 3.555, "b": 12.005, "c": 9.363}, "sites": [["K", "4c", 0, 0.2686, 0.25], ["Gd", "4a", 0, 0, 0], ["Co", "4c", 0, 0.5407, 0.25], ["O", "4c", 0, 0.9548, 0.25], ["O", "8f", 0, 0.3888, 0.5669]], "relaxed_in": "r²SCAN+U (U = 2.3 eV on Co)", "starting_structure": "a calculated one from the Open Quantum Materials Database"}, "values": {"band_gap_eV": 2.4, "gap_type": "direct", "valence_top_at": "zone-boundary point k = (0.5, 0.5, 0)", "conduction_bottom_at": "zone-boundary point k = (0.5, 0.5, 0)", "least_direct_gap_eV": 2.4, "band_gap_with_spin_orbit_eV": null, "sizes_of_the_largest_moments_within_atomic_spheres_μB": {"Gd": 6.87, "Co": 2.41, "O": 0.13}}, "ground_state": {"method": "r²SCAN+U", "program": "dft", "energy_above_hull_meV_per_atom": 111, "band_gap_eV": 1.48, "magnetic_order": "ferrimagnetic", "kind_of_order_is_decided_in_this_method": false}, "notes_on_the_results": {"notes": ["Both edges belong to the majority spin.", "The remaining notes are on the crystal's structure and ground state.", "The magnetic order is undecided, since the lowest states are too close to rank with confidence."]}, "run_times": {"this_property": ["HSE06 single point with band energies (12 atoms, 48 k-points, bands at 3 k-points, spin-polarised): 92 s on 16 vCPUs (Intel Xeon)."]}}